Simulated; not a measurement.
{"formula": "Cr(SO4)2Cl", "space_group": "C2/m", "property": "relaxed structure and formation energy", "method": {"name": "r²SCAN+U+rVV10 (U = 1 eV on Cr)", "program": "dft", "known_error": "On oxides and halides with a U in our tests, it missed measured formation enthalpies by 0.03 eV per atom and volumes by 2% on average. Its competing phases and elements may have used any of our builds. Put on one zero, their energies agreed within 0.13 meV per atom in nine of ten, but about one magnetic run in fifty ended in another state."}, "notes": ["The hull is built from a list of measured and predicted phases of these elements, in the same method. Most of those were relaxed by a learned potential and then loosely by DFT, which in a few left the potential's cell as it was.", "The energies of the metals with a U, and of O₂, F₂ and Cl₂, each have a shift that is fitted to measured formation enthalpies.", "The states at the Fermi level are averaged over about 0.1 eV.", "A label such as O1 counts that element's sites, in the structure's order.", "Our list of phases has no other structure of this formula, so none was compared.", "r²SCAN+U+rVV10 can choose the wrong magnetic order, or give one to a crystal that really has none."], "caution": "Some of these results are doubtful; see the notes after them.", "values": {"formation_energy_eV_per_atom": -1.313, "energy_above_hull_meV_per_atom": 144, "band_gap_eV": 0.0, "states_at_fermi_level_per_eV_per_atom": 0.36, "unenhanced_sommerfeld_coefficient_mJ_per_K2_per_mol_of_atoms": 0.86, "density_g_per_cm3": 2.89, "volume_Å3_per_atom": 13.4, "magnetic_order": "ferrimagnetic", "kind_of_order_is_decided_in_this_method": false, "net_moment_μB_per_formula_unit": 0.66, "dimensions_of_bonding": 2, "is_polar": false, "nearest_neighbours_Å": {"S–O": 1.43, "Cr–O": 1.92, "Cl–O": 2.87}, "neighbours": {"Cr": "6 O (4 at 1.92 and 2 at 1.93 Å) [CrO₆ octahedron]", "S": "4 O (1 at 1.43, 1 at 1.49 and 2 at 1.50 Å)", "Cl": "4 O at 2.87 Å", "O1": "1 S at 1.49 Å and 1 Cr at 1.93 Å (S–O–Cr 140°)", "O2": "1 S at 1.43 Å", "O3": "1 S at 1.50 Å and 1 Cr at 1.92 Å (S–O–Cr 135°)"}, "lowest_mixture_of_other_formulas": [{"formula": "Cr2(SO4)3", "space_group": "R-3", "share_of_atoms": 0.708, "formation_energy_eV_per_atom": -1.772}, {"formula": "SO3", "space_group": "P2_1/c", "share_of_atoms": 0.167, "formation_energy_eV_per_atom": -1.204, "structure_is_from": "the Materials Project"}, {"formula": "Cl2", "share_of_atoms": 0.083}, {"formula": "O2", "share_of_atoms": 0.042}], "energy_above_that_mixture_meV_per_atom": 144}, "structure": {"cell": {"a": 8.001, "b": 5.068, "c": 9.342, "beta": 121.91}, "sites": [["Cr", "2a", 0, 0, 0], ["S", "4i", 0.4729, 0, 0.1906], ["Cl", "2c", 0, 0, 0.5], ["O", "4i", 0.2657, 0, 0.0456], ["O", "4i", 0.4964, 0, 0.3536], ["O", "8j", 0.0725, 0.2646, 0.1708]], "relaxed_in": "r²SCAN+U+rVV10 (U = 1 eV on Cr)", "before_relaxation": {"source": "a calculated one from the Alexandria database", "space_group": "C2/m", "cell": {"a": 8.259, "b": 5.154, "c": 9.348, "beta": 111.5}, "sites": [["Cr", "2a", 0, 0, 0], ["S", "4i", 0.4288, 0, 0.1796], ["Cl", "2c", 0, 0, 0.5], ["O", "4i", 0.2557, 0, 0.0522], ["O", "4i", 0.4228, 0, 0.3337], ["O", "8j", 0.0284, 0.2669, 0.1611]]}}, "notes_on_the_results": {"notes": ["DFT reaches this structure both by itself and after a learned potential has taken the relaxation's first steps. No distortion of lower symmetry was looked for, except any that an order of spins or orbitals brings, so the crystal may be unstable against one.", "The crystal's relaxation moved far from the starting structure.", "Through its 6 O, Cr shares corners with 6 S. Through its 4 O, S shares corners with 3 Cr. That count leaves out Cl.", "The strongest bonds, judged by their lengths, form layers and single Cl atoms, and the shortest contact between those is O–O at 2.70 Å. That joins two of one kind of part, and not parts of different kinds.", "The formation energy is relative to Cr's fitted energy, orthorhombic S₈, Cl₂'s fitted energy and O₂'s fitted energy.", "The magnetic order is undecided, since the lowest states are too close to rank with confidence.", "In its magnetic order, a distortion shifts atoms by up to 0.02 Å, which is averaged out in the structure that is given.", "Occupations of the d shells' natural orbitals, out of 1 for each spin, with U = 1 eV on Cr: Cr, majority 0.97, 0.93, 0.74, 0.33, 0.31 and minority 0.26, 0.25, 0.13, 0.11, 0.09.", "The electrons with a U may settle in several states, and this is the lowest that a search found in this cell.", "Its Fermi level lies about 0.3 eV below a gap of about 0.6 eV, with 4 holes between them for every 48 atoms.", "The crystal comes out as a metal with its U, which suits insulators: a U favours moments, and an order of charges or orbitals that would open a gap can be missed."]}, "run_times": {"relaxation_and_ground_state": ["The learned potential PET-OMat, first guess at the structure, which DFT may not use (12 atoms): 14 s on 4 vCPUs (AMD EPYC).", "r²SCAN+U+rVV10 single point, 5 runs (12 atoms): from 18 s to 23 s (both of those: 64 k-points, spin-polarised) on 4 vCPUs (Intel Xeon), summing to 95 s.", "r²SCAN+U+rVV10 single point, 17 runs (spin-polarised, light settings): from 10 s (12 atoms, 160 k-points) to 64 s (48 atoms, 49 k-points) on 16 vCPUs, summing to 6.3 min.", "r²SCAN+U+rVV10 search for the lowest filling of the orbitals, 2 runs (12 atoms, 15 k-points, spin-polarised, light settings): 45 to 49 s each on 4 vCPUs (Intel Xeon).", "r²SCAN+U+rVV10 search for the lowest filling of the orbitals (48 atoms, 9 k-points, spin-polarised, light settings): 66 s on 16 vCPUs (Intel Xeon).", "r²SCAN+U+rVV10 relaxation, 13 runs (spin-polarised): from 15 s (12 atoms, 96 k-points, 2 steps) to 4.6 min (48 atoms, 144 k-points, 6 steps) on 16 vCPUs (Intel Xeon), summing to 19 min.", "r²SCAN+U+rVV10 single point with band energies (48 atoms, 144 k-points, bands at 120 k-points, spin-polarised): 7.8 min on 16 vCPUs (Intel Xeon).", "Together these used 9.3 vCPU-hours."]}}